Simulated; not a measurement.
{"formula": "Ba2YCu2CoO7", "space_group": "Pmmm", "property": "band gap", "method": {"name": "HSE06, without phonons or spin–orbit coupling", "program": "dft", "known_error": "In our tests on 44 magnetic insulators of 3d metals, HSE06 missed the measured gap, mostly an edge of absorption, by 0.7 eV on average, and was usually too wide."}, "notes": ["Whether the gap is direct is judged in the zone of the magnetic cell, which is twice as large as the crystal's primitive cell and folds its bands.", "HSE06 can hold up moments and open a false gap in a compound that is really a metal, as many with one d electron or a mixed valence are.", "The remaining notes are on the crystal's structure and ground state.", "r²SCAN binds monovalent Cu in oxides too weakly against divalent Cu and the metal, by about 0.1 eV for each Cu atom in our test against measurement. So it makes Cu₂O unstable against CuO and Cu, though the real one is stable.", "r²SCAN+U can choose the wrong magnetic order, or give one to a crystal that really has none."], "values": {"band_gap_eV": 1.43, "gap_type": "indirect", "least_direct_gap_eV": 1.8, "sizes_of_the_largest_moments_within_atomic_spheres_μB": {"Co": 1.71, "Cu": 0.67}}, "structure": {"cell": {"a": 3.841, "b": 3.864, "c": 11.704}, "sites": [["Ba", "2q", 0, 0, 0.3123], ["Y", "1a", 0, 0, 0], ["Cu", "2t", 0.5, 0.5, 0.1377], ["Co", "1h", 0.5, 0.5, 0.5], ["O", "1d", 0.5, 0, 0.5], ["O", "2r", 0, 0.5, 0.1225], ["O", "2s", 0.5, 0, 0.1219], ["O", "2t", 0.5, 0.5, 0.3461]], "relaxed_in": "r²SCAN+U (U = 2.3 eV on Co)", "starting_structure": "a calculated one from the Materials Project"}, "ground_state": {"method": "r²SCAN+U", "program": "dft", "energy_above_hull_meV_per_atom": 25, "band_gap_eV": 0.09, "magnetic_order": "antiferromagnetic"}, "run_times": {"this_property": ["HSE06 single point with band energies, 2 runs (26 atoms, 30 k-points, spin-polarised): 3.6 min (bands at 5 k-points) and 4.2 min (bands at 6 k-points) on 16 vCPUs (AMD EPYC)."]}}